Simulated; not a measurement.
{"formula": "AgSnO(AsO4)", "space_group": "C2/c", "property": "point defect", "of": {"defect": "As vacancy"}, "method": {"name": "HSE06 supercell at one k-point, with the atoms held where r²SCAN left them after a search in PBEsol, and corrected for its size", "program": "VASP 6.6.1, with our DFT code for the band gap and the permittivities, and pydefect 0.10.1 for the correction"}, "notes": ["Charges from +1 to −5 were calculated, in a supercell of 80 atoms whose images lie 10.4 Å apart. There, at one mean-value k-point, away from Γ, VASP relaxed 49 defect structures with PBEsol, and then, with r²SCAN, the best at each charge that the defect held. A relaxation stops, often at its first step in the second functional, once it is predicted to gain under 4 meV more in the first or 8 meV in the second, and that gain is counted. One that runs out of steps may have up to 50 meV left. The size correction (after Kumagai and Oba) uses a static permittivity of 9.2 to 11.6 by axis.", "The remaining notes are on the crystal's structure and ground state.", "r²SCAN puts Cu's and Ag's filled d levels too high, so such a compound's gap is typically 0.8 to 1.5 eV too narrow, and can close."], "caution": "Some of these results are doubtful; see the notes after them.", "values": {"stable_charges": null, "transition_levels": null}, "structure": {"cell": {"a": 6.998, "b": 9.05, "c": 7.32, "beta": 114.95}, "sites": [["Ag", "4e", 0, 0.3321, 0.25], ["Sn", "4a", 0, 0, 0], ["As", "4e", 0, 0.6819, 0.25], ["O", "4e", 0, 0.0788, 0.25], ["O", "8f", 0.1032, 0.2114, 0.6235], ["O", "8f", 0.1838, 0.4315, 0.9159]], "relaxed_in": "r²SCAN", "starting_structure": "a calculated one from the Alexandria database"}, "ground_state": {"method": "r²SCAN", "program": "our DFT code", "energy_above_hull_meV_per_atom": 2, "magnetic_order": "none"}, "notes_on_the_results": {"notes": ["VASP then ran HSE06 on five of the defect's structures and on the perfect cell, with the atoms held. Those are the states that were stable in r²SCAN or might become so, and the hybrid hasn't tested any other charge. The valence-band top is the perfect cell's highest level, moved by r²SCAN's step from its k-point to the true top, and the gap of 2.3 eV is HSE06's by our DFT code. These values leave out spin–orbit coupling, which narrows the ground state's gap by 0.05 eV.", "Its levels in HSE06 aren't settled, since not every run finished soundly.", "Counting from the valence-band top, the study from r²SCAN's energies, in the same gap, has (+1/0) at 0.40 eV; (0/−2) at 0.97 eV.", "These further numbers aren't settled. By HSE06's own states, at 0, −1, −2 and −3, (0/−2) lies 0.98 eV above the valence-band top, and (−2/−3) lies 0.28 eV below the conduction-band bottom."], "on_the_method": {"known_error": "This sort of defect wasn't checked systematically, but donors' levels deeper than 0.1 eV were 0.3 eV from measured ones on average, and anion vacancies' 0.5 eV."}}, "run_times": {"this_property": ["Our DFT code, r²SCAN single point (16 atoms, 45 k-points): 6 s on 4 vCPUs (AMD EPYC).", "Our DFT code, HSE06 single point with band energies (16 atoms, 84 k-points, bands at 2 k-points): 1.9 min on 16 vCPUs (AMD EPYC).", "Our DFT code, r²SCAN single point with band energies (16 atoms, 100 k-points, bands at 4 k-points): 13 s on 4 vCPUs (AMD EPYC).", "Our DFT code, r²SCAN DFPT Γ-point phonons, permittivity and Born charges with their ground state (16 atoms, 120 k-points, further k-points of its own for the field's response): 1.8 min on 16 vCPUs (AMD EPYC).", "pydefect, finite-size charge corrections, 63 runs: 1 to 4 s each on 4 vCPUs, summing to 2.5 min.", "Its runs, timed or not, include those on the perfect crystal, and the semilocal search for the defect's structures."]}}